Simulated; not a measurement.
{"formula": "GeSe2", "space_group": "I-42d", "property": "point defect", "of": {"defect": "interstitial H"}, "method": {"name": "HSE06 supercell at one k-point, with the atoms relaxed from where r²SCAN+rVV10 left them after a search in PBEsol, and corrected for its size, with r²SCAN+rVV10's changes of energy in a larger supercell of 96 atoms", "program": "VASP 6.6.1, with our DFT code for the band gap and the permittivities, and pydefect 0.10.1 for the correction", "known_error": "This sort of defect wasn't checked systematically, but donors' levels deeper than 0.1 eV were 0.3 eV from measured ones on average, and anion vacancies' 0.5 eV; those tests had no larger supercell and no relaxation in the hybrid."}, "notes": ["Charges from +1 to −1 were calculated, in a supercell of 48 atoms whose images lie 11.6 Å apart. There, at one mean-value k-point, away from Γ, VASP relaxed twelve defect structures with PBEsol, and then, with r²SCAN+rVV10, the best at each charge that the defect held. A relaxation stops, often at its first step in the second functional, once it is predicted to gain under 4 meV more in the first or 8 meV in the second, and that gain is counted. One that runs out of steps may have up to 50 meV left. The size correction (after Kumagai and Oba) uses a static permittivity of 9.4 to 10.5 by axis.", "Only the nearest neighbours are listed, so longer bonds may be left out.", "The remaining notes are on the crystal's structure and ground state.", "The gap in r²SCAN+rVV10 is typically 20 to 30% too narrow, by our tests."], "caution": "Some of these results are doubtful; see the notes after them.", "structure": {"cell": {"a": 5.796, "c": 9.631}, "sites": [["Ge", "4a", 0, 0, 0], ["Se", "8d", 0.2475, 0.25, 0.125]], "relaxed_in": "r²SCAN+rVV10", "starting_structure": "a calculated one from the Materials Project"}, "values": {"host_band_gap_eV": 2.46, "stable_charges": [1, -1], "transition_levels": [{"charges": "+1/-1", "above_valence_band_eV": 1.59, "below_conduction_band_eV": 0.88}]}, "ground_state": {"method": "r²SCAN+rVV10", "program": "our DFT code", "energy_above_hull_meV_per_atom": 0, "magnetic_order": "none"}, "notes_on_the_results": {"notes": ["VASP then relaxed the perfect cell and four of the defect's structures in HSE06, on the same lattice but without dispersion forces. The perfect cell's atoms moved by up to 0.02 Å, which gained 0.06 eV, and the defect's structures were given the same moves beforehand. The valence-band top is the perfect cell's highest level, moved by r²SCAN's step from its k-point to the true top. The gap of 2.46 eV is HSE06's by our DFT code on r²SCAN's structure, plus the 0.09 eV by which relaxing widened it at the cell's k-point.", "With r²SCAN+rVV10, VASP also relaxed the states that are stable or nearly so in a larger supercell, of 96 atoms whose images lie 15.1 Å apart, and corrected them likewise. That changed their energies by +0.01 eV at +1, −0.03 eV at 0 and +0.02 eV at −1. HSE06 wasn't run in that cell, and its energies at those charges are given the same changes.", "As the Fermi level rises through the gap, the defect's charge goes from +1 to −1. (+1/−1) lies 1.59 eV above the valence-band top and 0.88 eV below the conduction-band bottom. It takes more than one electron at once (negative U), and there the charge 0 lies 0.21 eV higher.", "Counting from the valence-band top, the study from r²SCAN+rVV10's energies, in HSE06's gap of 2.37 eV on r²SCAN's structure, has (+1/−1) at 1.43 eV.", "At a charge of +1, it has 1 Se at 1.50 Å. At a charge of −1, it has 1 Se at 1.50 Å.", "The defect's own relaxation in HSE06 gained 0.01 eV at +1, 0.01 eV at 0 and 0.02 eV at −1.", "From H₂ gas at 1000 K and 1 bar, whatever else that would form, H⁺ costs 0.27 eV with the Fermi level at the valence-band top.", "The following capture's numbers are only for information, and aren't settled, since one of its two states isn't counted as stable. At a charge of −1 the defect can capture a hole from the valence-band top, which frees 1.38 eV. The atoms then rearrange, by 15.4 amu^½ Å in mass-weighted distance, and give 0.59 eV to phonons, so the emission peaks at 0.79 eV. Of that relaxation, 0.04 eV is the correction for the cell's size, mostly for the ions' polarisation beyond it. The motion and its forces are only those within the cell. An atom moves by 1.5 Å or more, so that distance is too long if a like site lies nearer. By the forces that set off that motion, the phonons' mean energy is 24 meV, and so the Huang–Rhys factor is 25. That makes the band 0.28 eV wide at half its height in the cold, and 0.43 eV at 300 K. The two states' parabolas cross 0.26 eV up, which is the classical barrier to capture without light. Any error in HSE06's gap passes into these energies. This capture is at the level (0/−1), 1.38 eV above the valence-band top and 1.08 eV below the conduction-band bottom. That isn't among the levels above, since the state at a charge of 0 misses being stable by 0.21 eV where it comes nearest. In that state, with one unpaired electron and 83% of the atoms' spin on one Ge and three Se, it has 1 Se at 1.47 Å.", "HSE06 often makes so wide a gap too narrow, by a few tenths of an eV or, in the widest, by over 2 eV, so levels may lie further from one edge or both than is given, and one just inside the true gap may be missed."]}, "run_times": {"this_property": ["Our DFT code, r²SCAN single point, 2 runs (6 atoms): 5 s (75 k-points) and 11 s (245 k-points) on 4 vCPUs (Intel Xeon 6975P-C).", "Our DFT code, r²SCAN single point with band energies, 3 runs (6 atoms): from 4 s (5×5×5 k-mesh, bands at 4 k-points) to 8 s (75 k-points, bands at 29 k-points) on 4 vCPUs, summing to 18 s.", "Our DFT code, HSE06 single point with band energies (6 atoms, 75 k-points, bands at 8 k-points): 40 s on 16 vCPUs (AMD EPYC).", "Our DFT code, r²SCAN DFPT Γ-point phonons, permittivity and Born charges with their ground state (6 atoms, 5×5×5 k-mesh, 5×5×5 k-mesh for the density and further k-points of its own for the field's response): 64 s on 4 vCPUs (Intel Xeon 6975P-C).", "pydefect, finite-size charge corrections, 24 runs: 2 to 3 s each on 4 vCPUs, summing to 54 s.", "Its runs, timed or not, include those on the perfect crystal, and the semilocal search for the defect's structures."]}}